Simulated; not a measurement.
{"formula": "Sr2Pd3P3", "space_group": "Immm", "property": "surface energy and work function", "of": {"face": "(1 1 6)", "termination": "2 P, with Pd at 0.27 Å beneath it as cut"}, "method": {"name": "r²SCAN on a slab", "program": "dft", "known_error": "In our r²SCAN tests, work functions were 0.2 eV too low on average and up to 0.7 (37 faces of 16 crystals), and five elements' mean surface energies within 21% of measurement; compounds' are untested."}, "notes": ["The surface stress is rough: in our test on one face of a metal, it went from 0.8 to 1.9 N/m with the mesh and the thickness.", "The slab is bare and stoichiometric. A learned potential (PET-OMat) chose its cut and starting positions, from which r²SCAN relaxed it. A reconstruction may have been missed, and no other thickness was tried.", "The remaining notes are on the crystal's structure and ground state.", "A measured crystal that otherwise matches it is reported with a distortion to a lower symmetry, which the calculated one lacks."], "structure": {"cell": {"a": 4.201, "b": 4.242, "c": 34.35}, "sites": [["Sr", "4i", 0, 0, 0.1775], ["Sr", "4j", 0.5, 0, 0.0727], ["Pd", "2a", 0, 0, 0], ["Pd", "2c", 0.5, 0.5, 0], ["Pd", "4j", 0.5, 0, 0.2507], ["Pd", "4j", 0.5, 0, 0.3899], ["P", "4i", 0, 0, 0.2887], ["P", "4i", 0, 0, 0.3544], ["P", "4j", 0.5, 0, 0.46]], "relaxed_in": "r²SCAN", "starting_structure": "a measured one from the Crystallography Open Database", "slab": {"atoms": 64, "thickness_A": 10.6, "surface_cell": {"a": 5.97, "b": 19.37, "gamma": 90.3}}}, "values": {"surface_energy_J_per_m2": 0.79, "work_function_eV": 3.53, "tensile_surface_stress_averaged_over_directions_N_per_m": 0.6, "outer_atoms_move_out_from_slab_middle_A": {"P": {"least": -0.3, "greatest": 0.05}}}, "ground_state": {"method": "r²SCAN", "program": "dft", "energy_above_hull_meV_per_atom": 0, "magnetic_order": "none"}, "notes_on_the_results": {"notes": ["The cut breaks 12.1 Sr–P (3.18 to 3.28 Å), 10.4 Sr–Pd (3.14 to 3.28 Å), 8.6 Pd–P (2.43 to 2.53 Å) and 3.5 Pd–Pd (2.99 Å) bonds per nm², besides 0.9 P–P (2.75 Å) contacts, for the two new faces together.", "The remaining notes are on the crystal's structure and ground state.", "The crystal's relaxation began in space group Pmmm with 32 atoms in the primitive cell, and ended within 0.03 Å of the higher symmetry of space group Immm."]}, "run_times": {"this_property": ["The learned potential PET-OMat, first guess at the structure, which DFT may not use (16 atoms): 8 s on 4 vCPUs (AMD EPYC).", "The learned potential PET-OMat, screening and relaxations of candidate slabs, 3 runs (at most 112 atoms): from 36 s (1 face) to 3.6 min (15 faces) on 16 vCPUs, summing to 5.0 min.", "r²SCAN relaxation in a fixed cell, 3 runs (cell with vacuum): from 2.9 min (64 atoms, 14 k-points, 5 steps) to 4.8 min (80 atoms, 18 k-points, 7 steps) on 16 vCPUs (Intel Xeon), summing to 11 min.", "r²SCAN single point, 6 runs: from 73 s (16 atoms, 806 k-points) to 5.3 min (80 atoms, 26 k-points, cell with vacuum) on 16 vCPUs, summing to 17 min.", "Together these used 8.7 vCPU-hours.", "These runs were for 3 cuts of its faces together."]}}